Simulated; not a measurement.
{"conductor": "NiSi (MnP type)", "space_group": "Pnma", "grain_boundary": "asymmetric 104° boundary (2 -3 5)/(-1 0 -1)", "guest": "Cl", "series": ["3.16 guests per nm² at the asymmetric 104° boundary (2 -3 5)/(-1 0 -1) of NiSi (MnP type)"], "method_of_the_energies": "Plane-wave PAW DFT in our DFT code, at 0 K, without vibrations or spin–orbit coupling. The periodic cell has 316 atoms, and two boundaries about 15 Å apart, which an inversion makes alike. r²SCAN relaxed its atoms (to 0.015 eV/Å, on a coarser mesh, and without the program's test for saddles) and its third vector. The energies are single points on a mesh of 16 k-points in the whole zone, in a single layer along the normal, with a Gaussian smearing of 0.15 eV extrapolated to none, and with the search for lower electronic states on. Those in PBEsol and RPBE are on r²SCAN's structures, scaled evenly to each method's own bulk volume. The plane waves fade out smoothly around 540 eV in r²SCAN, 510 eV in PBEsol and 510 eV in RPBE. The segregation energy is the mean cost of moving a guest to the boundary from the perfect crystal, so a negative one favours the boundary. In the perfect crystal the guest is taken as an added atom, and has the lowest of 5 forms that r²SCAN relaxed, in holes that a learned potential proposed, or from starts based on forms that our separate searches had found in other cells. That cell is fixed, and has 144 sites and 74 k-points. Any of the host's formula units that are gained or lost count at the bulk's energy. The clean boundary has the same cutoffs and k-points.", "method_of_the_resistance": "Landauer transmission at zero bias between two semi-infinite perfect crystals, from plane-wave PAW DFT in our DFT code, in r²SCAN, PBEsol and LAK (the meta-GGA of Lebeda, Aschebrock and Kümmel), all on one structure. The junction's potential comes from a slab of 479 atoms, with about 15 Å or more of each crystal, k-points that span 38 Å or more, a Gaussian smearing of 0.1 eV and no search for lower electronic states. Each crystal's potential comes from a bulk run of its own. The plane waves fade out smoothly around 540 eV in r²SCAN, 510 eV in PBEsol and 570 eV in LAK. The conductance per area, G, is averaged over the electrons' energies at 300 K, with the atoms at rest, and is summed over 38 inequivalent k-points in r²SCAN, on a fixed mesh of 12×6. With G₁ and G₂ the perfect crystals' ballistic conductances, the specific resistance is 1/G − (1/G₁ + 1/G₂)/2, a formula that takes the arriving electrons' directions to be randomised. 1 fΩ m² is 10⁻¹⁵ Ω m². The junction is one boundary of the periodic cell, cut midway to the next on each side, and not relaxed again. The program's second, refined self-consistent run was left out.", "structure_found_by": "The clean boundary is the lowest that r²SCAN relaxed after a search on learned potentials. Each of its repeats was given 4 guests. 4 independent searches, and one more from their best, made 4,449 trials on the learned PET-MAD-XS, many with annealing, that varied the guests' places and the host's atoms. The learned PET-MAD ranked the best, and another learned potential annealed the lowest again. r²SCAN relaxed 27 candidates, and this is the lowest that ended soundly, as the relaxation's mesh ranked them. No larger repeat was tried, and the search kept the boundary to a layer about 10 Å thick. The host could rebuild, so the added resistance includes any change of the host's own form, and the segregation energy any gain that the clean boundary's search had missed.", "tests": "For three lone O and C atoms at such boundaries in Ru and Cu, finer meshes at the boundary changed the segregation energy by at most 0.025 eV (2.5%). A finer sum over k-points, with 15 Å of each crystal in place of 11, changed the added resistance by at most 3% of itself. Thicker grains weren't tested with a guest. Without one, grains about 1.7 times as thick changed the resistance by 7% in MoSi2, by 4% in Cu and by under 2% in seven other conductors. On 15 ordered grain boundaries in 11 conductors, 25 Å of each crystal in the slab changed the resistance by at most 0.5%. As a second code, SIESTA with TBtrans repeated 21 of our smaller general boundaries and faults in PBEsol, on the same structures and by the same formula. Of those, 9 had guests, and all were drawn at random. Our DFT code's whole resistance differed from SIESTA's by a median 0.9%, and by at most 19%.", "lab_check": "We found no usable measurement of what a known amount of an impurity adds to a boundary's resistance. On elemental metals' clean boundaries this method missed its lab check, as in earlier studies, since real polycrystals resisted up to several times as much. These energies haven't been compared with measurements.", "geometry": {"chosen": "At random, from the boundaries with unlike planes on the two sides that fit a small periodic cell, are turned by over 15° and lie over 10° from a symmetric one. It stands for a general boundary, but isn't a draw from a real film's.", "lower grain": {"plane": "(2 -3 5)", "along_x": "[1 -1 -1]"}, "upper grain": {"plane": "(-1 0 -1)", "along_x": "[1 -1 -1]"}, "disorientation_deg": 104, "that_smallest_equivalent_rotation's_axis_from_the_boundary's_normal_deg": 90, "largest_strain_of_either_grain_in_the_plane_percent": 0.02, "r²SCAN_lattice_constants_A": [5.111, 3.345, 5.569]}, "doubts": ["Some of these results are doubtful; see the notes after them."], "guests_per_nm2": 3.16, "resistance": {"r²SCAN": {"specific_resistance_fOhm_m2": 2.34, "conductance_per_fOhm_m2": 0.2494, "perfect_crystal's_ballistic_conductance_per_fOhm_m2": {"lower grain": 0.578, "upper grain": 0.624}, "percent_of_channels_reflected": {"lower grain": 56.8, "upper grain": 60.0}, "percent_that_must_reflect_for_want_of_a_channel_at_the_same_wavevector_of_this_cell": {"lower grain": 2.0, "upper grain": 9.0}, "change_in_the_resistance_on_every_other_k_point_percent": -0.1}, "PBEsol": {"specific_resistance_fOhm_m2": 2.23, "conductance_per_fOhm_m2": 0.2579, "perfect_crystal's_ballistic_conductance_per_fOhm_m2": {"lower grain": 0.584, "upper grain": 0.632}, "percent_of_channels_reflected": {"lower grain": 55.8, "upper grain": 59.2}, "percent_that_must_reflect_for_want_of_a_channel_at_the_same_wavevector_of_this_cell": {"lower grain": 2.0, "upper grain": 10.0}, "change_in_the_resistance_on_every_other_k_point_percent": 0.2}, "LAK": {"specific_resistance_fOhm_m2": 2.43, "conductance_per_fOhm_m2": 0.2432, "perfect_crystal's_ballistic_conductance_per_fOhm_m2": {"lower grain": 0.574, "upper grain": 0.617}, "percent_of_channels_reflected": {"lower grain": 57.7, "upper grain": 60.6}, "percent_that_must_reflect_for_want_of_a_channel_at_the_same_wavevector_of_this_cell": {"lower grain": 2.0, "upper grain": 9.0}, "change_in_the_resistance_on_every_other_k_point_percent": 0.2}}, "its_range_across_methods_as_percent_of_their_mean": 8.6, "resistivity_that_one_such_boundary_across_a_line_every_10_nm_would_add_uOhm_cm": {"r²SCAN": 23.4, "PBEsol": 22.3, "LAK": 24.3}, "the_clean_boundary": {"r²SCAN_energy_J_m2": 0.93, "specific_resistance_fOhm_m2": {"r²SCAN": 1.94, "PBEsol": 1.85, "LAK": 2.01}}, "added_resistance": {"fOhm_m2": {"r²SCAN": 0.4, "PBEsol": 0.38, "LAK": 0.42}, "as_percent_of_the_clean": {"r²SCAN": 20.9, "PBEsol": 20.6, "LAK": 21.0}, "agreement": "Every method has the resistance rise.", "fOhm_m2_on_every_other_k_point": {"r²SCAN": 0.43, "PBEsol": 0.39, "LAK": 0.45}}, "the_boundary": {"about": "In r²SCAN, against the perfect crystal with as many atoms. An atom is disturbed if its dozen or so nearest neighbours lie, as a root mean square, over 0.23 Å from their places on either side, where one of the wrong element counts as missing. Those counts, the distances and the holes are of the host's atoms alone. A guest's neighbours reach to 1.25 times its shortest bond to another element, allowing for the atoms' sizes.", "guests": [{"height_over_the_boundary's_plane_A": -0.5, "neighbours_A": [["Si", 2.08]], "Voronoi_volume_A3": 21.1, "Bader_charge_e": -0.79}, {"height_over_the_boundary's_plane_A": 1.2, "neighbours_A": [["Ni", 2.25], ["Ni", 2.31], ["Ni", 2.38]], "Voronoi_volume_A3": 18.9, "Bader_charge_e": -0.53}, {"height_over_the_boundary's_plane_A": 1.3, "neighbours_A": [["Ni", 2.27], ["Ni", 2.34]], "Voronoi_volume_A3": 21.0, "Bader_charge_e": -0.55}, {"height_over_the_boundary's_plane_A": 0.8, "neighbours_A": [["Ni", 2.23], ["Si", 2.3], ["Ni", 2.31]], "Voronoi_volume_A3": 19.7, "Bader_charge_e": -0.68}], "the_guest_in_the_bulk": {"sort": "an added atom, 0.5 Å from a site of Si, which leaves 1 Ni over 1 Å from any site, and 1 Si on a site of Ni", "neighbours_A": [["Ni", 2.23], ["Ni", 2.24], ["Ni", 2.25], ["Si", 2.57], ["Ni", 2.65], ["Ni", 2.66]], "Voronoi_volume_A3": 14.0, "Bader_charge_e": -0.61}, "host's_atoms_gained_by_each_repeat": -6, "with_the_guests": {"repeat's_area_A2": 126.4, "excess_volume_A3_per_A2": 0.99, "disturbed_atoms_per_nm2": 49.0, "thickness_of_their_layer_A": 8.4, "change_in_pairs_within_2.52_A_per_nm2": {"Si–Si": 4.0, "Si–Ni": -19.8, "Ni–Ni": 3.2}, "shortest_distances_A": {"Si–Si": {"here": 2.38, "in_the_bulk": 2.65}, "Si–Ni": {"here": 2.18, "in_the_bulk": 2.26}, "Ni–Ni": {"here": 2.43, "in_the_bulk": 2.64}}, "roomiest_hole's_distance_to_its_atoms_A": {"here": 3.24, "in_the_bulk": 1.93}}, "clean": {"repeat's_area_A2": 126.4, "excess_volume_A3_per_A2": 0.2, "disturbed_atoms_per_nm2": 48.3, "thickness_of_their_layer_A": 6.7, "change_in_pairs_within_2.52_A_per_nm2": {"Si–Si": 1.6, "Si–Ni": -14.2, "Ni–Ni": 7.9}, "shortest_distances_A": {"Si–Si": {"here": 2.36, "in_the_bulk": 2.65}, "Si–Ni": {"here": 2.2, "in_the_bulk": 2.26}, "Ni–Ni": {"here": 2.42, "in_the_bulk": 2.64}}, "roomiest_hole's_distance_to_its_atoms_A": {"here": 2.14, "in_the_bulk": 1.93}}}, "structure": {"repeat_in_the_plane_A": [[8.2657, 0.0, 0.0], [-1.4951, 15.2944, 0.0]], "lower_crystal": {"fills_the_heights_below_A": -0.118, "vectors_A": [[8.2657, 0.0, 0.0], [-1.4951, 15.2944, 0.0], [-1.8056, -5.7854, 0.753]], "atoms_A": [["Ni", 2.729, -13.606, 2.041], ["Ni", 5.459, -11.601, -0.242], ["Ni", 6.58, -9.536, 0.972], ["Ni", 3.85, -11.541, 3.254], ["Si", 5.542, -13.975, 0.018], ["Si", 3.438, -11.583, 0.986], ["Si", 3.768, -9.167, 2.994], ["Si", 5.871, -11.559, 2.026]]}, "atoms_between_A": [["Si", 4.011, 1.346, -0.001], ["Si", 2.76, 13.949, 0.001], ["Si", 3.792, 9.47, 0.284], ["Ni", 6.92, 11.541, 0.331], ["Ni", 2.857, 11.575, 0.357], ["Si", 1.231, -0.005, 0.503], ["Ni", 0.69, 13.194, 0.593], ["Ni", 4.885, 13.25, 0.611], ["Si", 0.896, 8.218, 0.796], ["Si", 0.788, 10.831, 0.873], ["Si", 1.895, 3.738, 0.879], ["Ni", 0.957, 5.857, 0.9], ["Ni", 5.05, 5.786, 0.902], ["Ni", 7.108, 7.432, 1.289], ["Ni", 3.016, 7.485, 1.299], ["Si", 7.166, 5.054, 1.382], ["Si", 7.335, 2.414, 1.388], ["Si", 6.198, 9.542, 1.393], ["Ni", 1.794, 15.237, 1.703], ["Ni", 7.479, 0.042, 1.739], ["Si", 6.919, 13.227, 1.84], ["Si", 4.311, 3.745, 1.906], ["Ni", 1.18, 1.724, 1.934], ["Ni", 5.296, 1.635, 1.958], ["Si", 3.935, 14.572, 2.287], ["Si", 4.106, 11.925, 2.351], ["Si", 5.081, 7.44, 2.507], ["Ni", 4.165, 9.555, 2.586], ["Ni", -0.006, 9.505, 2.591], ["Si", 1.072, 13.247, 2.862], ["Ni", 2.028, 11.154, 2.884], ["Ni", 6.19, 11.191, 2.965], ["Si", 2.168, 6.171, 2.972], ["Si", 3.217, 1.678, 3.062], ["Ni", 6.354, 3.728, 3.068], ["Ni", 2.282, 3.773, 3.143], ["Si", 2.138, 8.803, 3.153], ["Ni", 0.103, 5.415, 3.381], ["Ni", 4.286, 5.429, 3.45], ["Si", 7.476, 7.552, 3.608], ["Si", 0.223, 3.035, 3.702], ["Si", 0.489, 0.4, 3.703], ["Ni", 3.143, 13.257, 4.013], ["Ni", -0.93, 13.3, 4.105], ["Si", -0.009, 11.185, 4.129], ["Si", 5.734, 1.767, 4.247], ["Ni", 5.192, 14.902, 4.277], ["Ni", 1.087, 14.937, 4.338], ["Si", 6.333, 5.401, 4.549], ["Si", 5.24, 12.55, 4.677], ["Si", 5.332, 9.924, 4.722], ["Ni", 1.277, 7.49, 4.778], ["Ni", 5.472, 7.533, 4.814], ["Si", 2.39, 11.111, 5.135], ["Si", 3.422, 4.119, 5.178], ["Ni", 3.582, 1.827, 5.203], ["Ni", -0.813, 9.206, 5.229], ["Si", 3.379, 6.701, 5.237], ["Si", 3.148, 15.117, 5.28], ["Ni", 7.742, 1.674, 5.375], ["Ni", 3.345, 9.051, 5.397], ["Si", 0.394, 5.429, 5.671], ["Ni", 5.545, 3.483, 5.68], ["Ni", 1.355, 3.318, 5.758], ["Si", 1.669, 1.02, 6.05], ["Si", 0.342, 13.688, 6.141], ["Ni", 0.289, 11.176, 6.406], ["Ni", 4.342, 11.269, 6.463], ["Si", 1.298, 9.118, 6.555], ["Ni", 6.543, 12.833, 6.595], ["Si", 6.422, 15.042, 6.601], ["Ni", 6.596, 5.615, 6.749], ["Ni", 2.368, 5.366, 6.846], ["Si", 7.525, 3.44, 6.856], ["Si", 6.669, 7.911, 6.942], ["Si", 2.136, 12.448, 7.095], ["Si", 6.477, 10.47, 7.153], ["Ni", 4.527, 7.179, 7.165], ["Ni", 0.546, 7.092, 7.204], ["Cl", 3.527, 14.98, 7.319], ["Ni", 3.311, 2.989, 7.319], ["Si", 4.583, 4.831, 7.402], ["Si", 3.846, 9.375, 7.917], ["Si", 5.15, 12.572, 8.259], ["Si", 1.508, 3.736, 8.366], ["Si", 2.692, 6.831, 8.467], ["Cl", 7.596, 0.787, 8.632], ["Si", 0.969, 10.953, 8.688], ["Ni", 3.197, 11.57, 8.876], ["Ni", 5.929, 8.921, 8.937], ["Ni", 1.788, 8.856, 8.99], ["Si", 6.722, 4.977, 9.017], ["Cl", 4.454, 2.094, 9.037], ["Ni", 7.752, 3.044, 9.074], ["Ni", -1.102, 11.756, 9.076], ["Si", -0.298, 7.872, 9.115], ["Cl", 1.186, 14.6, 9.158], ["Ni", 0.679, 5.728, 9.273], ["Ni", 4.672, 5.82, 9.402], ["Ni", 3.92, 9.685, 10.442], ["Ni", 1.043, 12.648, 10.447], ["Ni", -0.156, 9.734, 10.457], ["Ni", 5.14, 12.712, 10.492], ["Ni", 5.445, 3.632, 10.554], ["Ni", 6.814, 6.667, 10.626], ["Ni", 3.875, 0.544, 10.645], ["Si", 6.005, 10.57, 10.659], ["Ni", 1.307, 3.662, 10.675], ["Ni", 2.641, 6.803, 10.697], ["Si", -1.021, 13.543, 10.723], ["Si", 4.794, 7.643, 10.746], ["Ni", 8.029, 0.402, 10.78], ["Si", 3.355, 4.589, 10.784], ["Si", 1.789, 1.483, 10.923], ["Si", 3.107, 11.842, 11.157], ["Si", 4.407, 14.833, 11.252], ["Si", 1.854, 8.887, 11.315], ["Si", 7.421, 2.69, 11.351], ["Si", 0.56, 5.782, 11.478], ["Si", 2.059, 14.098, 12.061], ["Si", 0.754, 11.112, 12.068], ["Si", 4.959, 1.922, 12.088], ["Si", -0.513, 8.103, 12.111], ["Si", 6.353, 4.994, 12.116], ["Si", 4.84, 9.341, 12.649], ["Si", 6.114, 12.315, 12.653], ["Si", 0.728, 0.063, 12.749], ["Si", 2.176, 3.209, 12.764], ["Si", 3.57, 6.285, 12.768], ["Ni", 6.968, 10.194, 12.829], ["Ni", -0.012, 13.205, 12.841], ["Ni", 2.801, 10.289, 12.879], ["Ni", 4.046, 13.175, 12.881], ["Ni", 4.289, 4.082, 12.894], ["Ni", 5.682, 7.194, 12.899], ["Ni", 2.848, 1.001, 12.916], ["Ni", 6.905, 1.0, 12.937], ["Ni", 1.507, 7.242, 12.956], ["Ni", 0.087, 4.091, 12.963], ["Ni", 6.209, 14.092, 14.259], ["Ni", 4.919, 11.089, 14.282], ["Ni", 0.845, 1.885, 14.291], ["Ni", 3.644, 8.101, 14.296], ["Ni", 2.238, 5.003, 14.3], ["Ni", 2.027, 14.135, 14.328], ["Ni", 0.732, 11.118, 14.337], ["Ni", 4.921, 1.92, 14.348], ["Ni", 6.319, 5.019, 14.371], ["Ni", -0.543, 8.105, 14.376], ["Si", 4.15, 15.016, 14.449], ["Si", 7.046, 2.817, 14.485], ["Si", 0.183, 5.923, 14.507], ["Si", 2.851, 11.994, 14.52], ["Si", 1.578, 8.988, 14.527], ["Si", -0.031, 13.232, 15.103], ["Si", 6.952, 10.222, 15.108], ["Si", 4.261, 4.08, 15.154], ["Si", 5.666, 7.185, 15.157], ["Si", 2.855, 0.986, 15.158]], "upper_crystal": {"fills_the_heights_above_A": 15.489, "vectors_A": [[-1.3541, -3.0589, 0.0], [6.9116, -3.0589, 0.0], [-3.16, 1.3985, 3.7652]], "atoms_A": [["Ni", -0.259, 2.414, 16.632], ["Ni", 2.471, -0.623, 16.69], ["Ni", 3.592, -1.12, 14.347], ["Ni", 0.862, 1.918, 14.289], ["Si", 2.553, 1.169, 18.268], ["Si", 0.45, 0.271, 15.849], ["Si", 0.78, 0.125, 12.711], ["Si", 2.883, 1.023, 15.13]]}}, "notes_on_the_results": {"doubts": ["The host has changed its form, which the added resistance includes. With the guests taken out again, r²SCAN relaxes it to 5.33 eV a repeat above the clean form, where it has 2.03 fΩ m² against the clean form's 1.94.", "The segregation energy counts from the guest as an added atom in the bulk. ", "Fewer than two of the independent searches ended on a form that r²SCAN puts within 0.03 J/m² of this one, so a lower one may well exist.", "In r²SCAN, PBEsol and LAK: a crystal's potential in the slab strays from its bulk's by over 0.15 eV somewhere, so the slab may be too short."]}, "run_times": ["search for the boundary's low forms, on the learned potentials PET-MAD-XS and PET-MAD, 5 runs: 7,989 to 8,848 s each on 32 vCPUs (AMD EPYC).", "anneals by molecular dynamics, and relaxations with a learned potential, and not DFT, 3 runs (316 to 324 atoms): 570 to 753 s each on one shared H100.", "r²SCAN relaxation of a form of the boundary, in our DFT code, 10 runs (316 to 324 atoms): 17 to 29 s each on one H100.", "r²SCAN single points of the grains' perfect crystals, in our DFT code (8 atoms): 9 s on one H200.", "r²SCAN relaxation of a form of the boundary, in our DFT code, 17 runs (316 to 324 atoms): 338 to 1,686 s each on 16 vCPUs (AMD EPYC, AMD EPYC 9755, Intel Xeon, Intel Xeon 6975P-C).", "r²SCAN relaxation of the clean boundary, in our DFT code (320 atoms): 12 s on one H200.", "relaxations of the guest in the perfect crystal's holes, on the learned potential PET-MAD (145 atoms): 171 s on 32 vCPUs (AMD EPYC).", "r²SCAN relaxation of the guest in the perfect crystal, in our DFT code, 5 runs (145 atoms): 11 to 16 s each on one H100.", "r²SCAN single point of the perfect supercell, in our DFT code, 2 runs (144 atoms): 12 to 39 s each on one H200.", "r²SCAN single point of the guest in the perfect crystal, in our DFT code, 2 runs (145 atoms): 68 to 73 s each on one H100.", "PBEsol relaxation of the bulk, in our DFT code (8 atoms): 23 s on 16 vCPUs (AMD EPYC).", "PBEsol single point of the guest in the perfect crystal, in our DFT code (145 atoms): 43 s on one H100.", "PBEsol single point of the perfect supercell, in our DFT code (144 atoms): 33 s on one H200.", "RPBE relaxation of the bulk, in our DFT code (8 atoms): 23 s on 16 vCPUs (AMD EPYC).", "RPBE single point of the guest in the perfect crystal, in our DFT code (145 atoms): 48 s on one H100.", "RPBE single point of the perfect supercell, in our DFT code (144 atoms): 41 s on one H200.", "r²SCAN single point of the bicrystal with its guests, in our DFT code, in which at least one calculation stopped for want of memory: 4,361 s on 32 vCPUs (AMD EPYC 9755).", "r²SCAN single point of the bicrystal with its guests, in our DFT code (316 atoms): 86 s on one H100.", "r²SCAN single points of the grains' perfect crystals, in our DFT code (8 atoms): 22 s on one H100.", "PBEsol single point of the bicrystal with its guests, in our DFT code (316 atoms): 1,289 s on 32 vCPUs (AMD EPYC 9755).", "PBEsol single points of the grains' perfect crystals, in our DFT code (8 atoms): 15 s on one H100.", "RPBE single point of the bicrystal with its guests, in our DFT code (316 atoms): 1,062 s on 32 vCPUs (AMD EPYC 9755).", "RPBE single points of the grains' perfect crystals, in our DFT code (8 atoms): 19 s on one H100.", "r²SCAN single point of the bicrystal, in our DFT code (320 atoms): 73 s on one H100.", "PBEsol single point of the bicrystal, in our DFT code (320 atoms): 36 s on one H100.", "RPBE single point of the bicrystal, in our DFT code (320 atoms): 36 s on one H100.", "r²SCAN transmission in our DFT code, 3 runs (475 to 481 atoms): 273 to 331 s each on one H100.", "PBEsol transmission in our DFT code, 2 runs (479 to 481 atoms): 293 to 339 s each on one H100.", "LAK transmission in our DFT code, 2 runs (479 to 481 atoms): 511 to 563 s each on one H100.", "r²SCAN relaxation of the boundary with its guests taken out again, in our DFT code (308 atoms): 2,379 s on 16 vCPUs (AMD EPYC 9755)."]}